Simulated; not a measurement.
{"formula": "CaSc2S3", "space_group": "P-3m1", "property": "plasma frequency and Fermi velocity", "method": {"name": "r²SCAN", "program": "The DFT code and BoltzTraP2 26.3.1", "known_error": "In our tests on 28 metals, its plasma frequencies missed the measured ones by 13% in the median and were mostly too high, most of all in the magnets Fe and FeSn, at 1.7 and 2.6 times the measured."}, "notes": ["BoltzTraP2 interpolated the bands from 3923 irreducible k-points. The sums over the Fermi surface are at 300 K, without spin–orbit coupling. The plasma frequency is Drude's, unscreened. All electrons are taken to have one mean free path λ, which isn't calculated. Correlations that make electrons heavier are left out."], "values": {"plasma_frequency_eV": 3.13, "rms_fermi_velocity_1e5_m_per_s": 4.53, "resistivity_times_mean_free_path_1e-16_ohm_m2": 26.0, "lowest_plasma_frequency_eV": 1.12, "highest_plasma_frequency_eV": 3.75, "resistivity_times_mean_free_path_along_best_axis_1e-16_ohm_m2": 18.2, "resistivity_times_mean_free_path_along_worst_axis_1e-16_ohm_m2": 178}, "structure": {"cell": {"a": 3.786, "c": 9.287}, "sites": [["Ca", "1a", 0, 0, 0], ["Sc", "2d", "1/3", "2/3", 0.3515], ["S", "1b", 0, 0, 0.5], ["S", "2d", "1/3", "2/3", 0.8157]], "relaxed_in": "r²SCAN", "starting_structure": "a calculated one from the Open Quantum Materials Database"}, "ground_state": {"method": "r²SCAN", "program": "dft", "energy_above_hull_meV_per_atom": 26, "magnetic_order": "none"}, "notes_on_the_results": {"notes": ["The plasma frequency is 3.75 eV in the ab plane and 1.12 along c, with a root mean square of 3.13. On their own k-mesh, these sums have 0.35 states per eV and atom at the Fermi level.", "The resistivity times λ is 18.2 × 10⁻¹⁶ Ω m² in the ab plane and 178 along c, with a harmonic mean of 26.0."]}, "run_times": {"this_property": ["r²SCAN single point with band energies, 2 runs (6 atoms, 540 k-points): 12 s (bands at 69 k-points) and 13 s (bands at 204 k-points) on 4 vCPUs (AMD EPYC).", "r²SCAN single point with band energies, 8 runs (6 atoms, 540 k-points): from 8 s (bands at 449 k-points) to 15 s (bands at 1,961 k-points) on 16 vCPUs (AMD EPYC), summing to 84 s.", "BoltzTraP2, band interpolation and Boltzmann transport, 4 runs (6 atoms, 3 bands): from 5 s (204 irreducible k-points) to 15 s (1,429 irreducible k-points) on 4 vCPUs (AMD EPYC), summing to 31 s.", "BoltzTraP2, band interpolation and Boltzmann transport (6 atoms, 3 bands, 3,923 irreducible k-points): 59 s on 32 vCPUs (AMD EPYC).", "Together these used 58 vCPU-minutes."]}}